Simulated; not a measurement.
{"formula": "AgGaTe2", "space_group": "I-42d", "property": "a calculation that gave no result", "of": "the optical frequencies, with the atoms that move in each", "method": {"name": "lattice dynamics at Γ, starting from the crystal as relaxed in SCAN", "program": "VASP 6.6.1", "in_general": "The harmonic frequencies at the zone centre of the primitive cell are calculated in the ground state's own method and magnetic order, for a metal or an insulator. They leave out the longitudinal shift, anharmonicity and the rest of the zone, so they can't show that a crystal is stable. Against 15 or more crystals' measurements, r²SCAN's and HSE06's highest frequency was typically 2 or 3% off, more if soft. Our DFT code gives the force constants, or VASP the forces on displaced atoms, from which our own scripts take them. The scripts impose the crystal's symmetry and the acoustic sum rule, and find the modes."}, "notes": ["Its times may leave out other runs that it had begun."], "structure": {"cell": {"a": 6.321, "c": 12.09}, "sites": [["Ag", "4a", 0, 0, 0], ["Ga", "4b", 0, 0, 0.5], ["Te", "8d", 0.266, 0.25, 0.125]], "relaxed_in": "SCAN", "starting_structure": "a measured one from the Crystallography Open Database"}, "notes_on_the_results": {"notes": ["VASP's forces in the displaced cells contradict one another, since two force constants that have to be equal differ by 5 eV/Å²."]}, "run_times": {"this_calculation": ["VASP, SCAN forces in one displaced cell for Γ phonons, 7 runs (8 atoms, 147 k-points): 5.2 to 14 min each on 16 vCPUs, summing to 65 min."]}}